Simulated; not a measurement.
{"formula": "InGa7As8", "space_group": "F-43m", "property": "second-order optical susceptibility", "method": {"name": "r²SCAN perturbation theory to third order, for the electrons at low frequency with the ions held", "program": "The DFT code, with our own scripts for the figures over directions", "known_error": "The error of these figures isn't known, since our tests against measurement counted no such run."}, "notes": ["The response has local fields but no excitons, and keeps r²SCAN's own gap, which is about 0.7 eV on its k-mesh, though a mesh can miss the band edges.", "A direction in square brackets is a lattice vector's."], "caution": "Some of these results are doubtful; see the notes after them.", "structure": {"cell": {"a": 11.448}, "sites": [["In", "4a", 0, 0, 0], ["Ga", "4b", 0.5, 0.5, 0.5], ["Ga", "24g", 0.0001, 0.25, 0.25], ["As", "16e", 0.1298, 0.1298, 0.1298], ["As", "16e", 0.625, 0.625, 0.625]], "relaxed_in": "r²SCAN", "starting_structure": "an ordered model of a disordered alloy, made by putting other elements into a structure from the Materials Project or the Crystallography Open Database and relaxing it with the learned potential PET-OMat"}, "values": {"powder_d_pm_per_V": null, "largest_d_with_pump_and_harmonic_polarised_alike_pm_per_V": null}, "ground_state": {"method": "r²SCAN", "program": "dft", "energy_above_hull_meV_per_atom": 14, "magnetic_order": "none"}, "notes_on_the_results": {"notes": ["This run failed a check, so its figures are only in these notes, as calculated, and aren't given as values. In r²SCAN the least direct gap is only 0.68 eV, under our limit of 0.7 eV, below which a response of third order depends strongly on the gap, and may not be converged.", "d = χ⁽²⁾/2 in pm/V, with x, y and z along a, b and c: d₁₄ = +128, and symmetry gives the rest.", "Kurtz and Perry's root mean square over orientations, as for a powder, is 109 pm/V. With the pump and its harmonic polarised alike, d reaches 148 pm/V, along [111].", "The electrons' refractive index at low frequency is 3.463. Miller's ratio, the powder's d over the cube of the mean susceptibility of 11.0, is 0.082 pm/V. The run bounds its own numerical error at 0.26 pm/V in an entry of d.", "The remaining notes are on the crystal's structure and ground state.", "At its size, the gap in r²SCAN is typically 20 to 40% too narrow, by our tests, and can be under half the real one."]}, "run_times": {"this_property": ["r²SCAN DFPT Raman tensors and χ⁽²⁾ with their ground state (16 atoms, 3×3×3 k-mesh, 5×5×5 k-mesh for the density and further k-points of its own for the field's response): 20 min on 16 vCPUs (AMD EPYC)."]}}